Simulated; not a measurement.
{"material": "amorphous Si₁O₀.₈N₀.₈ on InGaP₂", "family": "amorphous insulators on silicon, germanium and other cubic channels", "design": {"channel": "InGaP2", "host": "Si", "guest": null, "share": 0.1, "nitrogen": 0.5}, "what": "one periodic stack of amorphous Si₁O₀.₈N₀.₈ and InGaP₂(001), with two interfaces", "formula": "Ga24In24N54O55P40Si62", "method": "A stack is periodic, with two abrupt interfaces on InGaP₂(001), and has no native oxide, interlayer, hydrogen or fixed charge. Both of the channel's faces end in Ga and In. The insulator has just enough extra anions to take the electrons of the faces' cut bonds. The channel is an unstrained, ordered cell of eight atoms, and not a random alloy. The insulator was melted and quenched between the faces by the learned potential PET-MAD, with every mass set to 25 u, under restraints that keep the channel whole, its back bonds free of anions, the anions apart and the film unpolarised. Then r²SCAN relaxed it for up to about eight steps at one k-point, with the channel's inner planes held, and lined up the two sides by the potentials at their atoms. The insulator's edges are medians over 5 cells of the glass alone, which PET-MAD quenched and r²SCAN relaxed. They are from PBE0 with 1/ε∞ of exact exchange, in one snapshot of PET-MAD's zero-point and 300 K vibrations. The channel's edges are HSE06's at r²SCAN's lattice, with the valence edge raised as spin–orbit coupling raises r²SCAN's. The code is our DFT code, but for the channel's lattice and spin–orbit shift and the glass's ε∞, which are VASP's.", "check_against_measurements": {"summary": "This method failed its check, against internal photoemission from one group on 12 channels and photoemission from seven groups on silicon. Between channels, a change in the insulator's conduction edge over the channel's valence edge was 0.68 eV off (root mean square), where 0.5 was allowed and predicting no change gives 0.70. A change of insulator was 0.69 eV off for electrons, against 0.64, and 0.87 for holes, against 0.92. Without silica, both were about twice as far off as predicting no change. Against internal photoemission, the conduction edges of insulators other than silica lay 0.5 eV too low on silicon, on average, and 0.5 eV too high on germanium. Barriers for holes were 0.7 eV too high on average, and Al₂O₃'s and HfO₂'s on silicon 0.9 to 2.3 eV too high. Nine of the alloy channels weren't compared, SiGe among them. The channel's gap, which the barrier for electrons subtracts, is unchecked, as are the density, the permittivity and the bonds.", "properties": {}}, "caveats": ["The potential feels no long-range field, and it sets where the ions near the interface end up, and so the interface's dipole. Melting eight pairs again in r²SCAN moved their mean barriers by up to 0.7 eV, and the standard errors leave that out.", "A stack has a gap if r²SCAN gives it over 0.3 eV at its one k-point. The others are averaged in, and the mean is unsound if they are the majority.", "By our own rule, a cell is partly crystallised if its cations' strongest Bragg peak is over half a perfect crystal's. Glassy ones have 0.15 to 0.4 of it, and some lie between.", "The hybrid's gaps of these glasses can miss those of real films by about 2 eV either way. Silica's is 9.9 eV against a measured 8.9 (Afanas'ev and Stesmans, 2000)."], "this_stack": {"electron_barrier_ev": 2.804, "hole_barrier_ev": 1.883, "r2scan_gap_at_one_k_point_ev": 0.052}, "mean_of_all_stacks": {"electron_barrier_ev": 2.979, "hole_barrier_ev": 1.707, "percent_with_a_gap": 60.0}, "partly_crystallised": false, "strongest_bragg_peak_of_the_cations": 0.189, "mean_atom_of_the_channel_faces": {"bonds_to_insulator_anions": 2.0, "bonds_to_insulator_cations": 0.188, "bonds_along_the_face": 0.0, "share_with_under_four_bonds": 0.188}, "largest_force_left_ev_angstrom": 0.073, "quench_ps": 13.8, "structure_from_learned_potential": {"lattice_angstrom": [[11.355, 0.0, 0.0], [0.0, 11.355, 0.0], [0.0, 0.0, 33.188]], "sites_fractional": [["Ga", 0.031, 0.0524, 0.4307], ["In", 0.2536, 0.2961, 0.4391], ["Ga", 0.0528, 0.5195, 0.4285], ["In", 0.2632, 0.7603, 0.424], ["Ga", 0.5239, 0.014, 0.4072], ["In", 0.7527, 0.2411, 0.4279], ["Ga", 0.5262, 0.4836, 0.4247], ["In", 0.7251, 0.6846, 0.4504], ["P", 0.1343, 0.3848, 0.382], ["P", 0.3812, 0.1484, 0.3847], ["P", 0.1212, 0.8901, 0.3865], ["P", 0.4117, 0.6333, 0.3864], ["P", 0.6261, 0.3634, 0.3803], ["P", 0.8951, 0.1299, 0.3848], ["P", 0.6411, 0.8577, 0.3862], ["P", 0.8935, 0.6303, 0.3952], ["Ga", 0.0087, 0.257, 0.3419], ["In", 0.2576, 0.0096, 0.3423], ["Ga", 0.0019, 0.7584, 0.3452], ["In", 0.268, 0.5148, 0.3419], ["Ga", 0.4993, 0.2523, 0.3397], ["In", 0.7576, 0.9993, 0.3428], ["Ga", 0.5122, 0.7583, 0.3416], ["In", 0.7607, 0.5088, 0.3441], ["P", 0.1144, 0.125, 0.2994], ["P", 0.3856, 0.375, 0.2994], ["P", 0.1144, 0.625, 0.2994], ["P", 0.3856, 0.875, 0.2994], ["P", 0.6144, 0.125, 0.2994], ["P", 0.8856, 0.375, 0.2994], ["P", 0.6144, 0.625, 0.2994], ["P", 0.8856, 0.875, 0.2994], ["Ga", 0.0, 0.0, 0.2566], ["In", 0.25, 0.25, 0.2566], ["Ga", 0.0, 0.5, 0.2566], ["In", 0.25, 0.75, 0.2566], ["Ga", 0.5, 0.0, 0.2566], ["In", 0.75, 0.25, 0.2566], ["Ga", 0.5, 0.5, 0.2566], ["In", 0.75, 0.75, 0.2566], ["P", 0.1144, 0.375, 0.2138], ["P", 0.3856, 0.125, 0.2138], ["P", 0.1144, 0.875, 0.2138], ["P", 0.3856, 0.625, 0.2138], ["P", 0.6144, 0.375, 0.2138], ["P", 0.8856, 0.125, 0.2138], ["P", 0.6144, 0.875, 0.2138], ["P", 0.8856, 0.625, 0.2138], ["Ga", 0.0, 0.25, 0.1711], ["In", 0.25, 0.0, 0.1711], ["Ga", 0.0, 0.75, 0.1711], ["In", 0.25, 0.5, 0.1711], ["Ga", 0.5, 0.25, 0.1711], ["In", 0.75, 0.0, 0.1711], ["Ga", 0.5, 0.75, 0.1711], ["In", 0.75, 0.5, 0.1711], ["P", 0.1144, 0.125, 0.1283], ["P", 0.3856, 0.375, 0.1283], ["P", 0.1144, 0.625, 0.1283], ["P", 0.3856, 0.875, 0.1283], ["P", 0.6144, 0.125, 0.1283], ["P", 0.8856, 0.375, 0.1283], ["P", 0.6144, 0.625, 0.1283], ["P", 0.8856, 0.875, 0.1283], ["Ga", 0.0176, 0.9854, 0.087], ["In", 0.2511, 0.2489, 0.0854], ["Ga", 0.9934, 0.5024, 0.0863], ["In", 0.2488, 0.7544, 0.0825], ["Ga", 0.5034, 0.9927, 0.0883], ["In", 0.7485, 0.2513, 0.0804], ["Ga", 0.4955, 0.507, 0.0844], ["In", 0.7564, 0.7374, 0.0824], ["P", 0.1143, 0.3775, 0.0398], ["P", 0.3725, 0.099, 0.0477], ["P", 0.1271, 0.8853, 0.0368], ["P", 0.3819, 0.6273, 0.0358], ["P", 0.6152, 0.3963, 0.0425], ["P", 0.8971, 0.1092, 0.0495], ["P", 0.6058, 0.8652, 0.0463], ["P", 0.8793, 0.5987, 0.0394], ["Ga", 0.0238, 0.213, 0.0114], ["In", 0.3127, 0.9971, 0.9803], ["Ga", 0.9829, 0.757, 0.009], ["In", 0.207, 0.5404, 0.9964], ["Ga", 0.515, 0.2221, 0.0244], ["In", 0.7577, 0.9814, 0.0082], ["Ga", 0.5094, 0.7568, 0.9929], ["In", 0.6917, 0.4915, 0.9714], ["Si", 0.2043, 0.7523, 0.7248], ["Si", 0.628, 0.2861, 0.7061], ["O", 0.9351, 0.6194, 0.6624], ["Si", 0.0431, 0.1614, 0.6446], ["Si", 0.3427, 0.5882, 0.6674], ["Si", 0.3165, 0.1692, 0.5236], ["O", 0.2663, 0.778, 0.7691], ["Si", 0.64, 0.2066, 0.9633], ["O", 0.2147, 0.7989, 0.9152], ["Si", 0.1434, 0.5676, 0.5023], ["Si", 0.518, 0.5191, 0.7471], ["Si", 0.7891, 0.4523, 0.4896], ["Si", 0.6201, 0.6209, 0.8366], ["O", 0.5704, 0.3156, 0.5873], ["O", 0.0932, 0.6665, 0.9687], ["O", 0.5384, 0.0364, 0.8453], ["Si", 0.5645, 0.1796, 0.8495], ["N", 0.657, 0.4905, 0.4633], ["Si", 0.4756, 0.3877, 0.8488], ["O", 0.764, 0.9826, 0.5916], ["O", 0.2847, 0.7072, 0.688], ["N", 0.8647, 0.8845, 0.8455], ["Si", 0.5775, 0.7727, 0.774], ["Si", 0.8745, 0.615, 0.8878], ["Si", 0.2091, 0.1629, 0.937], ["N", 0.628, 0.1174, 0.6405], ["Si", 0.841, 0.2002, 0.821], ["N", 0.1586, 0.6307, 0.8285], ["Si", 0.552, 0.1364, 0.4864], ["Si", 0.545, 0.7703, 0.5316], ["N", 0.6684, 0.1511, 0.0097], ["O", 0.8079, 0.286, 0.7822], ["Si", 0.5086, 0.8067, 0.6031], ["O", 0.3954, 0.4598, 0.457], ["O", 0.5106, 0.877, 0.5016], ["Si", 0.1236, 0.6876, 0.9191], ["Si", 0.0767, 0.144, 0.5552], ["Si", 0.7651, 0.7393, 0.9534], ["Si", 0.4994, 0.8935, 0.8421], ["O", 0.8518, 0.678, 0.7339], ["N", 0.0779, 0.1501, 0.9646], ["O", 0.1182, 0.88, 0.5468], ["O", 0.0156, 0.2542, 0.5307], ["N", 0.7133, 0.4361, 0.5342], ["N", 0.0276, 0.2953, 0.7588], ["N", 0.4909, 0.2199, 0.7226], ["Si", 0.3646, 0.4415, 0.506], ["N", 0.4931, 0.2762, 0.8849], ["Si", 0.7442, 0.7944, 0.8415], ["Si", 0.8463, 0.0989, 0.5925], ["Si", 0.79, 0.796, 0.7485], ["Si", 0.1069, 0.2438, 0.7193], ["O", 0.5092, 0.9768, 0.6857], ["O", 0.1447, 0.8721, 0.7084], ["Si", 0.0092, 0.1028, 0.9209], ["Si", 0.7575, 0.0927, 0.6706], ["N", 0.5641, 0.6236, 0.7845], ["N", 0.8726, 0.8099, 0.5468], ["O", 0.2392, 0.4946, 0.6824], ["Si", 0.0092, 0.307, 0.4845], ["Si", 0.1042, 0.2406, 0.8522], ["Si", 0.8487, 0.5785, 0.6992], ["O", 0.3052, 0.0438, 0.7165], ["O", 0.8485, 0.5863, 0.4988], ["Si", 0.3772, 0.5874, 0.5685], ["Si", 0.4914, 0.0474, 0.6425], ["O", 0.357, 0.1866, 0.5702], ["N", 0.9279, 0.0801, 0.8027], ["O", 0.2854, 0.2828, 0.9344], ["O", 0.1199, 0.0515, 0.663], ["O", 0.8752, 0.4535, 0.7217], ["N", 0.0681, 0.2916, 0.6715], ["O", 0.987, 0.9618, 0.9151], ["Si", 0.2109, 0.3617, 0.6698], ["Si", 0.1523, 0.9536, 0.5075], ["Si", 0.9215, 0.6602, 0.5375], ["N", 0.7672, 0.228, 0.5838], ["Si", 0.9167, 0.6961, 0.621], ["N", 0.1881, 0.0912, 0.5243], ["Si", 0.0451, 0.1537, 0.7808], ["N", 0.6368, 0.6759, 0.9688], ["Si", 0.6125, 0.8812, 0.684], ["Si", 0.1679, 0.009, 0.7069], ["Si", 0.4001, 0.9398, 0.4814], ["N", 0.2041, 0.5612, 0.9076], ["O", 0.4834, 0.8672, 0.7929], ["O", 0.7814, 0.8232, 0.9111], ["N", 0.128, 0.1508, 0.8927], ["O", 0.7388, 0.9535, 0.6835], ["N", 0.5053, 0.2757, 0.8126], ["O", 0.0645, 0.8525, 0.8043], ["O", 0.9302, 0.4874, 0.8804], ["Si", 0.9405, 0.9267, 0.8017], ["N", 0.0832, 0.438, 0.4791], ["O", 0.5817, 0.4908, 0.8524], ["Si", 0.3606, 0.8051, 0.9148], ["O", 0.2768, 0.3394, 0.6276], ["N", 0.2709, 0.5404, 0.529], ["Si", 0.7637, 0.8426, 0.5818], ["O", 0.8993, 0.6046, 0.5834], ["O", 0.4618, 0.9437, 0.61], ["O", 0.2707, 0.8857, 0.4909], ["N", 0.356, 0.4753, 0.8587], ["O", 0.1521, 0.1661, 0.8134], ["N", 0.5649, 0.7715, 0.6508], ["N", 0.8488, 0.8249, 0.9846], ["Si", 0.6525, 0.2532, 0.6209], ["O", 0.1693, 0.624, 0.4537], ["O", 0.0482, 0.9597, 0.4748], ["N", 0.9885, 0.7209, 0.8957], ["O", 0.4245, 0.4554, 0.9365], ["O", 0.7348, 0.1844, 0.7084], ["Si", 0.3561, 0.5445, 0.9051], ["N", 0.6201, 0.1067, 0.4448], ["O", 0.0715, 0.2065, 0.4539], ["O", 0.3913, 0.8818, 0.8739], ["N", 0.4945, 0.2381, 0.9675], ["O", 0.6733, 0.1131, 0.9266], ["N", 0.9668, 0.0422, 0.5669], ["N", 0.4109, 0.8534, 0.9602], ["N", 0.0584, 0.6584, 0.5258], ["O", 0.0974, 0.6775, 0.7469], ["O", 0.4058, 0.919, 0.4336], ["O", 0.0112, 0.8047, 0.6109], ["O", 0.6492, 0.3388, 0.6606], ["O", 0.4117, 0.4361, 0.7662], ["Si", 0.1436, 0.7284, 0.7926], ["N", 0.4315, 0.7316, 0.5641], ["N", 0.6129, 0.3953, 0.7419], ["N", 0.5949, 0.776, 0.8543], ["Si", 0.9812, 0.418, 0.8415], ["N", 0.1291, 0.3904, 0.8482], ["N", 0.6164, 0.6736, 0.5033], ["N", 0.1329, 0.1777, 0.6015], ["N", 0.3768, 0.1429, 0.6486], ["N", 0.315, 0.2992, 0.5001], ["O", 0.9294, 0.4737, 0.8], ["N", 0.4762, 0.4904, 0.5372], ["Si", 0.4281, 0.3086, 0.9306], ["Si", 0.2848, 0.2048, 0.6116], ["N", 0.2548, 0.2735, 0.7101], ["N", 0.4187, 0.0826, 0.4977], ["O", 0.7141, 0.5827, 0.6813], ["N", 0.4791, 0.5826, 0.7011], ["N", 0.771, 0.6453, 0.8507], ["Si", 0.4945, 0.3152, 0.7636], ["O", 0.8906, 0.8941, 0.7558], ["O", 0.7949, 0.7721, 0.6241], ["Si", 0.5958, 0.6616, 0.6843], ["N", 0.7204, 0.1976, 0.8538], ["Si", 0.6021, 0.5277, 0.5134], ["O", 0.8228, 0.6101, 0.9348], ["Si", 0.3606, 0.1693, 0.701], ["Si", 0.9931, 0.8843, 0.5688], ["Si", 0.7573, 0.2152, 0.9049], ["O", 0.6153, 0.2206, 0.517], ["Si", 0.6725, 0.3042, 0.5523], ["N", 0.0878, 0.0997, 0.7361], ["Si", 0.2078, 0.5164, 0.853], ["N", 0.6255, 0.8161, 0.5709], ["N", 0.714, 0.8084, 0.7911], ["Si", 0.9054, 0.3805, 0.7631], ["N", 0.3726, 0.578, 0.6189], ["N", 0.8636, 0.3363, 0.471], ["Si", 0.9165, 0.8557, 0.8936], ["N", 0.889, 0.1208, 0.6432], ["N", 0.636, 0.7815, 0.723], ["N", 0.7195, 0.3224, 0.9406], ["O", 0.8891, 0.1699, 0.9137], ["O", 0.416, 0.6724, 0.9088], ["N", 0.9531, 0.2705, 0.8452]]}, "structure_after_r2scan": {"lattice_angstrom": [[11.355, 0.0, 0.0], [0.0, 11.355, 0.0], [0.0, 0.0, 33.188]], "sites_fractional": [["Ga", 0.0203, 0.0523, 0.4305], ["In", 0.2473, 0.2936, 0.4384], ["Ga", 0.0431, 0.5173, 0.4262], ["In", 0.2533, 0.7609, 0.423], ["Ga", 0.5131, 0.0123, 0.4078], ["In", 0.7411, 0.2355, 0.4285], ["Ga", 0.516, 0.4849, 0.425], ["In", 0.7116, 0.6883, 0.4503], ["P", 0.1287, 0.3817, 0.3813], ["P", 0.3764, 0.1505, 0.384], ["P", 0.1125, 0.8909, 0.3863], ["P", 0.4052, 0.6348, 0.3867], ["P", 0.619, 0.3633, 0.3812], ["P", 0.887, 0.1305, 0.3844], ["P", 0.632, 0.856, 0.3874], ["P", 0.8862, 0.6324, 0.3955], ["Ga", 0.0051, 0.2545, 0.3415], ["In", 0.2542, 0.0066, 0.3427], ["Ga", 0.9978, 0.7562, 0.3452], ["In", 0.2649, 0.5124, 0.3421], ["Ga", 0.498, 0.2515, 0.3394], ["In", 0.7535, 0.9951, 0.3434], ["Ga", 0.5086, 0.7552, 0.3413], ["In", 0.7585, 0.5067, 0.3451], ["P", 0.1144, 0.125, 0.2994], ["P", 0.3856, 0.375, 0.2994], ["P", 0.1144, 0.625, 0.2994], ["P", 0.3856, 0.875, 0.2994], ["P", 0.6144, 0.125, 0.2994], ["P", 0.8856, 0.375, 0.2994], ["P", 0.6144, 0.625, 0.2994], ["P", 0.8856, 0.875, 0.2994], ["Ga", 0.0, 0.0, 0.2566], ["In", 0.25, 0.25, 0.2566], ["Ga", 0.0, 0.5, 0.2566], ["In", 0.25, 0.75, 0.2566], ["Ga", 0.5, 0.0, 0.2566], ["In", 0.75, 0.25, 0.2566], ["Ga", 0.5, 0.5, 0.2566], ["In", 0.75, 0.75, 0.2566], ["P", 0.1144, 0.375, 0.2138], ["P", 0.3856, 0.125, 0.2138], ["P", 0.1144, 0.875, 0.2138], ["P", 0.3856, 0.625, 0.2138], ["P", 0.6144, 0.375, 0.2138], ["P", 0.8856, 0.125, 0.2138], ["P", 0.6144, 0.875, 0.2138], ["P", 0.8856, 0.625, 0.2138], ["Ga", 0.0, 0.25, 0.1711], ["In", 0.25, 0.0, 0.1711], ["Ga", 0.0, 0.75, 0.1711], ["In", 0.25, 0.5, 0.1711], ["Ga", 0.5, 0.25, 0.1711], ["In", 0.75, 0.0, 0.1711], ["Ga", 0.5, 0.75, 0.1711], ["In", 0.75, 0.5, 0.1711], ["P", 0.1144, 0.125, 0.1283], ["P", 0.3856, 0.375, 0.1283], ["P", 0.1144, 0.625, 0.1283], ["P", 0.3856, 0.875, 0.1283], ["P", 0.6144, 0.125, 0.1283], ["P", 0.8856, 0.375, 0.1283], ["P", 0.6144, 0.625, 0.1283], ["P", 0.8856, 0.875, 0.1283], ["Ga", 0.0123, 0.9885, 0.087], ["In", 0.2481, 0.2516, 0.085], ["Ga", 0.9942, 0.5036, 0.0859], ["In", 0.2456, 0.7562, 0.082], ["Ga", 0.4997, 0.9952, 0.0878], ["In", 0.7461, 0.2565, 0.0827], ["Ga", 0.4924, 0.5081, 0.0834], ["In", 0.7547, 0.7398, 0.0834], ["P", 0.1106, 0.378, 0.039], ["P", 0.3634, 0.0958, 0.047], ["P", 0.1176, 0.8853, 0.0377], ["P", 0.3743, 0.629, 0.0345], ["P", 0.6107, 0.3929, 0.0408], ["P", 0.8866, 0.1105, 0.0496], ["P", 0.5992, 0.8634, 0.0463], ["P", 0.8743, 0.6008, 0.0401], ["Ga", 0.0163, 0.2134, 0.0117], ["In", 0.3363, 0.0272, 0.9718], ["Ga", 0.977, 0.7575, 0.0078], ["In", 0.1996, 0.5401, 0.9932], ["Ga", 0.5077, 0.22, 0.0245], ["In", 0.7521, 0.9799, 0.0078], ["Ga", 0.4966, 0.7612, 0.9917], ["In", 0.6674, 0.4873, 0.9676], ["Si", 0.1852, 0.7554, 0.7256], ["Si", 0.6098, 0.286, 0.7056], ["O", 0.9144, 0.6136, 0.6584], ["Si", 0.0261, 0.1648, 0.6443], ["Si", 0.3239, 0.5913, 0.6677], ["Si", 0.303, 0.1659, 0.5241], ["O", 0.247, 0.7827, 0.7698], ["Si", 0.617, 0.1981, 0.9597], ["O", 0.2021, 0.8002, 0.9155], ["Si", 0.1341, 0.5686, 0.4988], ["Si", 0.5008, 0.521, 0.7459], ["Si", 0.7773, 0.4515, 0.489], ["Si", 0.6037, 0.6206, 0.8354], ["O", 0.5548, 0.3159, 0.5863], ["O", 0.08, 0.6705, 0.9684], ["O", 0.5186, 0.0374, 0.8435], ["Si", 0.5444, 0.1803, 0.848], ["N", 0.6447, 0.496, 0.4637], ["Si", 0.4574, 0.3894, 0.848], ["O", 0.7653, 0.9706, 0.5964], ["O", 0.2658, 0.7093, 0.6888], ["N", 0.8454, 0.8866, 0.8453], ["Si", 0.5616, 0.7724, 0.7728], ["Si", 0.8591, 0.617, 0.887], ["Si", 0.1918, 0.167, 0.9352], ["N", 0.611, 0.1141, 0.6396], ["Si", 0.8213, 0.2042, 0.8194], ["N", 0.1411, 0.6331, 0.8293], ["Si", 0.5373, 0.1341, 0.4868], ["Si", 0.5316, 0.7721, 0.5305], ["N", 0.6514, 0.1402, 0.0051], ["O", 0.7876, 0.2914, 0.7811], ["Si", 0.4932, 0.8169, 0.6014], ["O", 0.3839, 0.4569, 0.4567], ["O", 0.4843, 0.854, 0.4941], ["Si", 0.1084, 0.6912, 0.9188], ["Si", 0.0615, 0.146, 0.5544], ["Si", 0.7518, 0.7363, 0.9532], ["Si", 0.4823, 0.8937, 0.8403], ["O", 0.8372, 0.6872, 0.7282], ["N", 0.0643, 0.1498, 0.9641], ["O", 0.0997, 0.8809, 0.5478], ["O", 0.0034, 0.2561, 0.5293], ["N", 0.7018, 0.4337, 0.5336], ["N", 0.0058, 0.2974, 0.7573], ["N", 0.473, 0.2209, 0.7221], ["Si", 0.3527, 0.44, 0.5057], ["N", 0.4722, 0.2756, 0.8836], ["Si", 0.7277, 0.7947, 0.8393], ["Si", 0.8313, 0.0967, 0.5931], ["Si", 0.7751, 0.8007, 0.7461], ["Si", 0.0889, 0.2474, 0.7187], ["O", 0.4916, 0.9775, 0.6859], ["O", 0.1257, 0.8742, 0.7083], ["Si", 0.9906, 0.1056, 0.9208], ["Si", 0.7406, 0.0924, 0.6705], ["N", 0.547, 0.6239, 0.7835], ["N", 0.8573, 0.8104, 0.5436], ["O", 0.2204, 0.4974, 0.6816], ["Si", 0.9976, 0.3081, 0.4831], ["Si", 0.0836, 0.2433, 0.8512], ["Si", 0.8294, 0.5801, 0.6964], ["O", 0.2865, 0.0458, 0.7162], ["O", 0.8416, 0.5829, 0.4974], ["Si", 0.3623, 0.5885, 0.568], ["Si", 0.4718, 0.0488, 0.6429], ["O", 0.3407, 0.186, 0.5707], ["N", 0.9068, 0.0833, 0.8015], ["O", 0.2644, 0.2905, 0.9323], ["O", 0.1027, 0.0542, 0.6624], ["O", 0.8551, 0.4585, 0.7209], ["N", 0.0514, 0.2951, 0.6706], ["O", 0.9666, 0.9648, 0.9151], ["Si", 0.1934, 0.3641, 0.6691], ["Si", 0.1339, 0.952, 0.5077], ["Si", 0.9141, 0.6645, 0.5331], ["N", 0.7479, 0.2216, 0.5829], ["Si", 0.8987, 0.6902, 0.6171], ["N", 0.1733, 0.0897, 0.5241], ["Si", 0.024, 0.1565, 0.7796], ["N", 0.6237, 0.6747, 0.9694], ["Si", 0.595, 0.8826, 0.6834], ["Si", 0.1493, 0.0111, 0.7064], ["Si", 0.3802, 0.9372, 0.4798], ["N", 0.1889, 0.5629, 0.9079], ["O", 0.468, 0.8684, 0.791], ["O", 0.7656, 0.8237, 0.9123], ["N", 0.1072, 0.1549, 0.8918], ["O", 0.7228, 0.9527, 0.6836], ["N", 0.4862, 0.2783, 0.8115], ["O", 0.0455, 0.8549, 0.8048], ["O", 0.9152, 0.49, 0.8797], ["Si", 0.9219, 0.9298, 0.8016], ["N", 0.0709, 0.439, 0.4775], ["O", 0.5645, 0.4911, 0.8517], ["Si", 0.3476, 0.8074, 0.9141], ["O", 0.26, 0.3414, 0.627], ["N", 0.2562, 0.5397, 0.5283], ["Si", 0.7447, 0.8394, 0.5782], ["O", 0.9078, 0.6023, 0.5782], ["O", 0.4352, 0.9472, 0.6105], ["O", 0.2506, 0.8844, 0.4897], ["N", 0.3393, 0.4782, 0.8588], ["O", 0.1306, 0.1686, 0.8124], ["N", 0.5505, 0.7757, 0.6484], ["N", 0.8372, 0.8212, 0.9848], ["Si", 0.6338, 0.2503, 0.6201], ["O", 0.1674, 0.6169, 0.4502], ["O", 0.0295, 0.9608, 0.4751], ["N", 0.9722, 0.7237, 0.8956], ["O", 0.4135, 0.4543, 0.936], ["O", 0.7152, 0.183, 0.7082], ["Si", 0.3413, 0.5453, 0.9055], ["N", 0.6075, 0.103, 0.4457], ["O", 0.0613, 0.208, 0.4527], ["O", 0.3741, 0.8786, 0.8718], ["N", 0.4699, 0.2263, 0.9659], ["O", 0.6514, 0.1088, 0.9224], ["N", 0.9498, 0.0458, 0.5654], ["N", 0.4071, 0.863, 0.9572], ["N", 0.048, 0.6728, 0.5158], ["O", 0.0796, 0.6795, 0.7479], ["O", 0.3824, 0.9278, 0.4315], ["O", 0.9826, 0.8095, 0.6107], ["O", 0.6311, 0.3359, 0.6596], ["O", 0.3934, 0.439, 0.7649], ["Si", 0.1252, 0.7315, 0.7935], ["N", 0.4235, 0.7297, 0.5644], ["N", 0.594, 0.3974, 0.7404], ["N", 0.5788, 0.7766, 0.8518], ["Si", 0.9638, 0.4215, 0.8404], ["N", 0.1114, 0.3924, 0.8472], ["N", 0.6189, 0.6756, 0.508], ["N", 0.116, 0.1796, 0.6009], ["N", 0.3594, 0.146, 0.6488], ["N", 0.3071, 0.2955, 0.4998], ["O", 0.9112, 0.4779, 0.7991], ["N", 0.4628, 0.4954, 0.5363], ["Si", 0.4088, 0.3075, 0.9294], ["Si", 0.2673, 0.2057, 0.6117], ["N", 0.237, 0.2764, 0.7095], ["N", 0.4068, 0.0748, 0.4997], ["O", 0.6941, 0.5836, 0.6794], ["N", 0.4606, 0.5848, 0.6996], ["N", 0.7541, 0.6465, 0.8502], ["Si", 0.4759, 0.3179, 0.7625], ["O", 0.8753, 0.8974, 0.7552], ["O", 0.7662, 0.7459, 0.6154], ["Si", 0.5769, 0.6638, 0.6822], ["N", 0.7008, 0.199, 0.8519], ["Si", 0.5931, 0.53, 0.5146], ["O", 0.8062, 0.6076, 0.9339], ["Si", 0.3421, 0.1715, 0.7011], ["Si", 0.9721, 0.8892, 0.5684], ["Si", 0.7376, 0.2128, 0.9026], ["O", 0.5987, 0.2249, 0.5155], ["Si", 0.6582, 0.3031, 0.5518], ["N", 0.0696, 0.1031, 0.7352], ["Si", 0.1907, 0.5176, 0.8533], ["N", 0.6031, 0.8478, 0.5666], ["N", 0.6996, 0.8072, 0.7888], ["Si", 0.886, 0.385, 0.7622], ["N", 0.3497, 0.5812, 0.6184], ["N", 0.8515, 0.3364, 0.4694], ["Si", 0.8981, 0.8578, 0.8933], ["N", 0.872, 0.1242, 0.6434], ["N", 0.6164, 0.7811, 0.7214], ["N", 0.6922, 0.3184, 0.938], ["O", 0.8697, 0.1728, 0.9138], ["O", 0.4013, 0.6727, 0.9107], ["N", 0.9331, 0.2745, 0.8439]]}, "definitions": "The barrier for holes is the channel's valence edge less the insulator's, and that for electrons is the insulator's conduction edge less the channel's. By our own rule, the glass's valence edge passes over one filled level for every 20 anions, which in oxides usually puts it 0.2 to 0.7 eV under the highest, and with nitrogen can put it further. Its conduction edge passes over up to as many empty levels that are spread over fewer than ten atoms.", "run_times": ["r²SCAN and HSE06 on the channel's crystal in our DFT code (8 atoms): 85 s on 16 vCPUs (Intel Xeon).", "melt, quench and vibrations of the glass with PET-MAD, 6 runs (125 atoms): 1,807 to 3,124 s each on 4 vCPUs (AMD EPYC).", "r²SCAN relaxation of the glass in our DFT code, 5 runs (125 atoms): 89 to 434 s each on 16 vCPUs (AMD EPYC).", "levels of the glass in our DFT code, once with HSE06 and twice with dielectric-dependent PBE0, 5 runs (125 atoms): 281 to 481 s each on 16 vCPUs (AMD EPYC, Intel Xeon).", "r²SCAN relaxation of the glass in our DFT code, with no result: 279 s on 16 vCPUs (AMD EPYC).", "melt and quench of the insulator on the channel with PET-MAD, 10 runs (259 atoms): 778 to 1,997 s each on 16 vCPUs (AMD EPYC, Intel Xeon).", "r²SCAN relaxation of the stack in our DFT code, 10 runs (259 atoms): 233 to 857 s each on 16 vCPUs (AMD EPYC, Intel Xeon)."]}